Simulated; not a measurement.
{"formula": "Sn3Ge", "space_group": "P-4m2", "property": "orbital make-up of the electronic states", "method": {"name": "r²SCAN, with Löwdin's projections of the states", "program": "our DFT code", "known_error": "In our tests on 61 crystals, our DFT code and VASP agreed within 0.05 eV on a centre and 1 point on a share nine times in ten, but another choice of orbitals often changes a share by 10 to 60% of itself, and typically moves a centre by 0.1 eV, or by 0.3 for an early metal's d and 0.7 for a metal's p."}, "notes": ["Our DFT code projects the states on free atoms' orbitals, made orthogonal by Löwdin's method, and our own script averages over energy, so counts and shares are approximate.", "A shell's centre is the mean energy of the middle 80% of its filled states, over all its element's atoms, and its marks are the means around their 10% and 90% points. Its count includes its share of the bonds, so a formally empty shell has one too.", "Energies are from the Fermi level, and states are counted down to −17 eV. A shell may have gaps between its marks, so its centre is a mean and needn't be a level. Weight in a distant band can pull a mark far out, and the centre too.", "Densities of states are of both spins, and are converged to about 5%, except beside narrow peaks and in dips. Those at the Fermi level are averaged over about 0.1 eV, so beside a steep edge they take in its tail.", "The rest of the states lies in shells that aren't named, such as most elements' outer s, or in no orbital, as between the atoms.", "These states are calculated without spin–orbit coupling, which would split Sn 5p.", "The remaining notes are on the crystal's structure and ground state.", "r²SCAN puts grey tin, the reference for Sn, about 0.1 eV per atom too far below white tin, the metal (against the real difference in Mehl et al., arXiv:2010.07168). So a metal's formation energy can be about 0.1 eV too high for each Sn atom, as our fit to measured intermetallics also finds, with a wide scatter. That changes its energy above the hull only where elemental Sn is a competing phase."], "structure": {"cell": {"a": 4.486, "c": 6.37}, "sites": [["Sn", "1a", 0, 0, 0], ["Sn", "2g", 0, 0.5, 0.266], ["Ge", "1c", 0.5, 0.5, 0.5]], "relaxed_in": "r²SCAN", "starting_structure": "an ordered model of a disordered alloy, made by putting other elements into a structure from the Materials Project or the Crystallography Open Database and relaxing it with the learned potential PET-OMat"}, "values": {"filled_shells": {"Sn 5s": {"electrons_per_atom": 1.3, "centre_eV": -7.84, "lower_mark_eV": -10.4, "upper_mark_eV": -4.4}, "Sn 5p": {"electrons_per_atom": 2.6, "centre_eV": -3.11, "lower_mark_eV": -8.1, "upper_mark_eV": -1.1}, "Ge 4s": {"electrons_per_atom": 1.4, "centre_eV": -9.01, "lower_mark_eV": -10.8, "upper_mark_eV": -5.1}, "Ge 4p": {"electrons_per_atom": 2.8, "centre_eV": -3.2, "lower_mark_eV": -7.5, "upper_mark_eV": -1.3}}, "states_at_the_fermi_level_per_eV_per_atom": 0.042, "mean_states_per_eV_per_atom_in_ranges_from_the_fermi_level": {"−1.5 to 0 eV": 0.3, "−0.3 to 0 eV": 0.062, "0 to 0.3 eV": 0.025, "0 to 1.5 eV": 0.27}, "shares_at_the_fermi_level_percent": {"Sn 5p": 63, "Ge 4p": 20, "Sn 5s": 8, "Ge 4s": 7, "the rest": 2}, "states_at_the_fermi_level_per_eV_per_atom_of_its_element": {"Sn 5s": 0.005, "Sn 5p": 0.036, "Ge 4s": 0.011, "Ge 4p": 0.034}}, "ground_state": {"method": "r²SCAN", "program": "our DFT code", "energy_above_hull_meV_per_atom": 40, "magnetic_order": "none"}, "notes_on_the_results": {"notes": ["Within 1.5 eV of the Fermi level the density of states, per eV and atom and averaged over about 0.1 eV, is highest (0.84) at the upper end of that range. Within 1.5 eV of the Fermi level it is lowest (0.021) at +0.10 eV."]}, "run_times": {"this_property": ["Our DFT code, r²SCAN single point with density of states (4 atoms, 384 k-points, 2,475-point k-mesh for the density of states): 34 s on 4 vCPUs (AMD EPYC)."]}}